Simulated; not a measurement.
{"material": "amorphous Nb₃₈Ti₂₈W₁₈Zr₁₆ oxide", "nominal_atomic_percent": {"Nb": 11.28, "O": 70.33, "Ti": 8.31, "W": 5.34, "Zr": 4.75}, "how_its_cells_were_made": "The learned potential PET-MAD-S 1.6 cooled 6 melts of about 100 atoms (starting temperature 3400 to 4000 K) at 76 to 88 K/ps, with its pressure corrected to DFT's, to 45% of their starting temperature, and then to 300 K in a few ps. VASP, in r²SCAN+rVV10 without spin, then relaxed each glass's atoms and volume at 0 K. Springs kept the hot anions from pairing. So fast a quench leaves more disorder than a real glass has, and the composition may really crystallise or unmix.", "cell": "Number 5 of 6. One cell's values scatter about the glass's.", "atoms_in_the_cell": {"Nb": 10, "O": 69, "Ti": 8, "W": 6, "Zr": 5}, "structure": {"method": "A learned potential's quench, last relaxed in r²SCAN+rVV10 by our DFT code.", "cubic_cell_side_angstrom": 11.305, "positions_angstrom": {"Nb": [[9.13, 3.5, 3.11], [2.63, 3.63, 1.63], [1.9, 9.31, 6.91], [11.02, 4.42, 8.48], [4.67, 10.34, 3.26], [3.04, 3.93, 5.36], [0.3, 6.43, 2.65], [10.0, 9.87, 7.84], [10.26, 7.49, 10.47], [3.24, 6.95, 1.25]], "O": [[3.08, 5.52, 4.52], [0.53, 0.77, 4.15], [10.37, 0.63, 6.48], [3.29, 10.26, 7.16], [1.6, 9.56, 5.03], [0.26, 8.88, 10.95], [2.81, 1.81, 0.39], [0.67, 11.24, 1.42], [0.45, 5.44, 6.93], [1.93, 5.61, 2.19], [4.75, 9.35, 4.78], [1.44, 4.41, 9.08], [3.6, 7.7, 2.96], [0.95, 3.53, 0.71], [2.13, 10.69, 10.27], [6.83, 6.38, 8.68], [3.18, 4.67, 7.0], [4.01, 6.19, 8.96], [7.65, 8.57, 3.39], [5.2, 2.4, 10.24], [11.28, 6.51, 9.28], [9.41, 1.59, 2.68], [1.56, 2.62, 5.97], [2.09, 6.92, 11.06], [4.89, 11.08, 11.29], [4.69, 3.12, 4.92], [5.63, 9.36, 1.91], [0.17, 1.41, 10.32], [9.06, 0.15, 8.71], [6.62, 4.71, 11.02], [5.03, 8.81, 9.48], [7.2, 6.77, 1.91], [8.72, 6.45, 10.58], [8.9, 3.8, 1.26], [6.97, 8.72, 11.18], [2.94, 10.67, 2.87], [8.05, 10.54, 1.65], [5.81, 6.48, 4.58], [4.43, 2.6, 1.85], [2.3, 3.23, 3.33], [10.82, 4.46, 2.65], [5.98, 4.45, 2.64], [5.01, 7.1, 0.46], [9.48, 8.77, 9.26], [10.51, 2.81, 7.54], [9.29, 5.38, 7.81], [8.49, 7.42, 5.3], [5.16, 7.67, 6.84], [8.68, 9.77, 6.55], [3.31, 8.91, 0.53], [7.85, 1.62, 6.52], [2.55, 7.4, 6.41], [8.09, 2.9, 8.9], [10.79, 8.21, 6.92], [10.03, 4.22, 10.15], [7.95, 11.04, 4.26], [6.77, 1.59, 1.07], [11.05, 6.48, 4.39], [0.52, 10.34, 7.88], [3.95, 5.03, 1.09], [5.58, 0.7, 3.26], [10.23, 3.01, 4.8], [10.86, 6.17, 0.8], [8.41, 5.05, 3.97], [7.4, 2.54, 3.67], [10.32, 9.61, 3.95], [2.07, 8.19, 8.7], [0.94, 8.16, 2.38], [9.44, 8.3, 1.07]], "Ti": [[5.1, 9.21, 0.07], [5.62, 2.83, 3.38], [5.96, 5.52, 1.12], [7.42, 6.64, 3.9], [10.6, 4.33, 0.69], [8.74, 9.46, 4.73], [1.93, 8.72, 10.46], [7.81, 0.77, 2.82]], "W": [[8.93, 1.73, 7.83], [7.8, 8.77, 1.48], [5.13, 1.55, 0.39], [1.4, 0.66, 11.26], [5.31, 7.3, 8.52], [0.02, 1.78, 5.47]], "Zr": [[2.08, 6.17, 8.08], [0.89, 10.07, 3.27], [10.08, 6.56, 6.23], [8.01, 4.92, 9.57], [4.04, 7.38, 4.93]]}}, "density": {"method": "The volume that VASP's r²SCAN+rVV10 gave after the learned potential's quench.", "known_error": "It was 4% from the measured density (root mean square) in 45 oxide glasses and dense films.", "g_per_cm3": 4.57}, "thermal_conductivity": {"method": "Calculated by the harmonic theory of Allen and Feldman, in r²SCAN+rVV10 without spin, by our plane-wave PAW DFT code. That relaxed the cell's atoms again at its volume, to 0.003 eV/Å, and found its force constants by perturbation theory, at 500 eV and Γ. They were interpolated to 4×4×4 wavevectors, with the long-ranged forces of the Born charges. A mode's diffusivity sums its couplings to the others by the heat flux, and we gave that sum's delta function a Gaussian's standard deviation of 1.1 meV, which is four spacings of the lower half of the modes. The modes have Bose–Einstein statistics, and the structure is frozen at every temperature. Anharmonicity, the long free paths of sound waves, any electrons' heat and a film's interfaces are left out.", "known_error": "It usually reads low, and it failed its check on films. For about 55 bulk oxide glasses at room temperature, it gave a median 0.8 of the measured value, and 0.65 to 1.1 for eight in ten. About a quarter of those were measured as diffusivities, which we multiplied by our own heat capacities. For 19 oxide and nitride films the median was 0.8 too, but that range was 0.5 to 1.6, and it predicted the changes between one laboratory's films no better than assuming none. In–Zn and In–Ga–Zn oxides read 0.45 to 0.75, and no oxide of Hf or Zr could be checked. Other temperatures are nearly unchecked, and the cold values can be much lower still, as Si₃N₄'s was at 100 K.", "at_300_k_w_per_m_k": 0.638, "along_x_y_and_z_at_300_k_w_per_m_k": [0.612, 0.697, 0.604], "by_temperature_w_per_m_k": {"100 K": 0.33, "150 K": 0.447, "200 K": 0.53, "250 K": 0.591, "300 K": 0.638, "400 K": 0.699, "500 K": 0.736, "600 K": 0.759}}, "dielectric_response": {"method": "Perturbation theory in r²SCAN+rVV10 by our DFT code, on a shifted 2×2×2 mesh, with the ions' part from the harmonic modes at Γ. One soft mode can dominate that part in a cell.", "known_error": "These weren't themselves checked against measurements. In 356 oxide cells both constants were a median 2% above those of a method in VASP, whose static constant erred by about 25% against measured oxides. That one was 1.6 to 1.8 times too high for five of nine films with much La or Zr, and only 0.4 to 0.6 of the four highest measured constants, those of Nb₂O₅, SrTa₂O₆, LaLuO₃ and a bismuth borate.", "electronic_dielectric_constant": 4.08, "static_dielectric_constant": 15.8, "mean_born_charges_e": {"Nb": 5.63, "O": -2.25, "Ti": 5.02, "W": 4.95, "Zr": 5.86}}, "run_times": ["r²SCAN+rVV10 relaxation, perturbation theory with a field and Allen–Feldman sums in our DFT code (98 atoms): 719 s on 16 vCPUs (AMD EPYC)."]}